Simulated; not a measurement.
{"formula": "CaY2Pd3Al3", "space_group": "Amm2", "property": "plasma frequency and Fermi velocity", "method": {"name": "r²SCAN", "program": "The DFT code and BoltzTraP2 26.3.1", "known_error": "In our tests on 28 metals, its plasma frequencies missed the measured ones by 13% in the median and were mostly too high, most of all in the magnets Fe and FeSn, at 1.7 and 2.6 times the measured."}, "notes": ["BoltzTraP2 interpolated the bands from 9900 irreducible k-points. The sums over the Fermi surface are at 300 K, without spin–orbit coupling. The plasma frequency is Drude's, unscreened. All electrons are taken to have one mean free path λ, which isn't calculated. Correlations that make electrons heavier are left out."], "values": {"plasma_frequency_eV": 3.96, "rms_fermi_velocity_1e5_m_per_s": 4.51, "resistivity_times_mean_free_path_1e-16_ohm_m2": 15.2, "lowest_plasma_frequency_eV": 3.03, "highest_plasma_frequency_eV": 5.3, "resistivity_times_mean_free_path_along_best_axis_1e-16_ohm_m2": 8.75, "resistivity_times_mean_free_path_along_worst_axis_1e-16_ohm_m2": 25.2}, "structure": {"cell": {"a": 4.03, "b": 12.396, "c": 7.197}, "sites": [["Ca", "2a", 0, 0, 0], ["Y", "4d", 0, 0.2085, 0.3766], ["Pd", "2a", 0, 0, 0.588], ["Pd", "4e", 0.5, 0.1687, 0.0884], ["Al", "2b", 0.5, 0, 0.3507], ["Al", "4e", 0.5, 0.1192, 0.7]], "relaxed_in": "r²SCAN", "starting_structure": "a calculated one, made by putting other elements into a structure from the Materials Project or the Crystallography Open Database and relaxing it with the learned potential PET-OMat"}, "ground_state": {"method": "r²SCAN", "program": "dft", "energy_above_hull_meV_per_atom": 37, "magnetic_order": "none"}, "notes_on_the_results": {"notes": ["The plasma frequency is 5.30 eV along a, 3.12 along c and 3.03 along b, with a root mean square of 3.96. On their own k-mesh, these sums have 0.59 states per eV and atom at the Fermi level.", "The resistivity times λ is 8.75 × 10⁻¹⁶ Ω m² along a, 23.1 along c and 25.2 along b, with a harmonic mean of 15.2."]}, "run_times": {"this_property": ["r²SCAN single point with band energies (9 atoms, 240 k-points, bands at 81 k-points): 35 s on 4 vCPUs (AMD EPYC).", "r²SCAN single point with band energies, 18 runs (9 atoms, 240 k-points): from 16 s (bands at 320 k-points) to 45 s (bands at 1,415 k-points) on 16 vCPUs (AMD EPYC), summing to 9.2 min.", "BoltzTraP2, band interpolation and Boltzmann transport, 4 runs (9 atoms, 7 bands): from 6 s (81 irreducible k-points) to 14 s (1,368 irreducible k-points) on 4 vCPUs (AMD EPYC), summing to 34 s.", "BoltzTraP2, band interpolation and Boltzmann transport, 2 runs (9 atoms, 7 bands): 46 s (3,600 irreducible k-points) and 5.2 min (9,900 irreducible k-points) on 32 vCPUs.", "Together these used 5.7 vCPU-hours."]}}